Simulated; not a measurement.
{"formula": "GaH2P3O10", "space_group": "P2_1/c", "property": "spin–orbit splittings at the band edges", "method": {"name": "r²SCAN with spin–orbit coupling", "program": "dft", "known_error": "In our tests on 11 semiconductors with no atom heavier than tellurium, r²SCAN's split-off energies were typically 5% under the measured ones (in Carrier and Wei, arXiv:cond-mat/0403409), while its gaps are usually too narrow, and its spin splittings have had only one test against measurement (Sakano et al., arXiv:1205.3005)."}, "notes": ["The bands, and so the gap, were made self-consistent with spin–orbit coupling, with no atom moved.", "The crystal has an inversion, which with time reversal keeps every level twofold, so no band's spins are split.", "Coordinates of k are in the reciprocal axes of the conventional cell.", "The remaining notes are on the crystal's structure and ground state.", "The gap in r²SCAN is typically 20 to 30% too narrow, by our tests."], "values": {"r²SCAN_gap_without_the_coupling_eV": 6.13, "r²SCAN_gap_with_the_coupling_eV": 6.13, "valence_top_at": "zone-boundary point k = (0.5, 0, 0)", "conduction_bottom_at": "Γ", "valence_spin_splitting_meV": 0, "valence_spin_splitting_coefficient_α_eV_Å": 0, "conduction_spin_splitting_meV": 0, "conduction_spin_splitting_coefficient_α_eV_Å": 0}, "structure": {"cell": {"a": 7.316, "b": 8.697, "c": 12.389, "beta": 113.13}, "sites": [["Ga", "4e", 0.2496, 0.0679, 0.2056], ["H", "4e", 0.2505, 0.6802, 0.8882], ["H", "4e", 0.2253, 0.1373, 0.4443], ["P", "4e", 0.1421, 0.1122, 0.793], ["P", "4e", 0.2086, 0.6181, 0.478], ["P", "4e", 0.3546, 0.1081, 0.6359], ["O", "4e", 0.0121, 0.144, 0.0767], ["O", "4e", 0.0766, 0.5776, 0.7511], ["O", "4e", 0.1976, 0.2207, 0.3134], ["O", "4e", 0.205, 0.0817, 0.508], ["O", "4e", 0.2279, 0.039, 0.7062], ["O", "4e", 0.2587, 0.0275, 0.913], ["O", "4e", 0.3, 0.5828, 0.6063], ["O", "4e", 0.3245, 0.7442, 0.9565], ["O", "4e", 0.4009, 0.2258, 0.1689], ["O", "4e", 0.4669, 0.5069, 0.8383]], "relaxed_in": "r²SCAN", "starting_structure": "a measured one from the Crystallography Open Database"}, "ground_state": {"method": "r²SCAN", "program": "dft", "energy_above_hull_meV_per_atom": 0, "magnetic_order": "none"}, "notes_on_the_results": {"notes": ["Without the coupling, neither edge is a threefold level that lies clear of the other bands, so no split-off energy is given."]}, "run_times": {"this_property": ["r²SCAN+SOC single point with band energies (64 atoms, 18 k-points, with a search for the band edges over many further k-points): 59 s on 16 vCPUs (AMD EPYC)."]}}